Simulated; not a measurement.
{"formula": "Ce7O12", "space_group": "R-3", "property": "orbital make-up of the electronic states", "method": {"name": "r²SCAN+U (U = 1 eV on Ce), with Löwdin's projections of the states", "program": "dft", "known_error": "We haven't tested it with a U on an f shell, and without a U another choice of orbitals often changes a share by 10 to 60% of itself, and typically moves a centre by 0.1 eV, or by 0.3 for an early metal's d and 0.7 for a metal's p."}, "notes": ["The DFT code projects the states on free atoms' orbitals, made orthogonal by Löwdin's method, and our own script averages over energy, so counts and shares are approximate.", "A shell's centre is the mean energy of the middle 80% of its filled states, over all its element's atoms, and its marks are the means around their 10% and 90% points. Its count includes its share of the bonds, so a formally empty shell has one too.", "What a shell has below the lowest energy that is counted, as in the 2s bands of N, O and F, is left out, so its count can be short.", "Energies are from the Fermi level, and states are counted down to −12 eV. A shell may have gaps between its marks, so its centre is a mean and needn't be a level. Weight in a distant band can pull a mark far out, and the centre too.", "The U lowers the filled states of the shell that it acts on and raises the empty ones, so these figures depend on its size.", "Densities of states are of both spins, and are converged to about 5%, except beside narrow peaks and in dips. Those at the Fermi level are averaged over about 0.1 eV, so beside a steep edge they take in its tail.", "Most metals' empty p shells aren't projected on, so their neighbours' counts and shares take in part of that weight.", "The d shell of Ce is wide enough to take in part of the neighbours' states, so its weight in the filled states and at the Fermi level can be too high.", "These states are calculated without spin–orbit coupling, which would split Ce 4f.", "The remaining notes are on the crystal's structure and ground state.", "r²SCAN+U can choose the wrong magnetic order, or give one to a crystal that really has none."], "caution": "The crystal's structure or ground state is in some doubt; see the notes after the results.", "values": {"filled_shells": {"Ce 5d": {"electrons_per_atom": 1.3, "centre_eV": -4.47, "lower_mark_eV": -5.2, "upper_mark_eV": -3.3}, "Ce 4f": {"electrons_per_atom": 1.0, "centre_eV": -1.35, "lower_mark_eV": -3.9, "upper_mark_eV": 0.0}, "O 2p": {"electrons_per_atom": 4.7, "centre_eV": -3.8, "lower_mark_eV": -5.0, "upper_mark_eV": -2.8}}, "states_at_the_fermi_level_per_eV_per_atom": 1.37, "mean_states_per_eV_per_atom_in_ranges_from_the_fermi_level": {"−1.5 to 0 eV": 0.14, "−0.3 to 0 eV": 0.7, "0 to 0.3 eV": 0.35, "0 to 1.5 eV": 0.86}, "shares_at_the_fermi_level_percent": {"Ce 4f": 97, "O 2p": 1, "Ce 5d": 1}, "states_at_the_fermi_level_per_eV_per_atom_of_its_element": {"Ce 5d": 0.034, "Ce 4f": 3.61, "O 2p": 0.027}}, "structure": {"cell": {"a": 10.349, "c": 9.632}, "sites": [["Ce", "3a", 0, 0, 0], ["Ce", "18f", 0.0461, 0.2549, 0.6525], ["O", "18f", 0.0347, 0.2205, 0.3978], ["O", "18f", 0.0375, 0.2101, 0.8929]], "relaxed_in": "r²SCAN+U (U = 1 eV on Ce)", "starting_structure": "a measured one from the Crystallography Open Database"}, "ground_state": {"method": "r²SCAN+U", "program": "dft", "energy_above_hull_meV_per_atom": 0, "magnetic_order": "ferromagnetic", "kind_of_order_is_decided_in_this_method": false}, "notes_on_the_results": {"notes": ["Within 1.5 eV of the Fermi level the density of states, per eV and atom and averaged over about 0.1 eV, is highest (1.94) at +1.45 eV. Unaveraged, it is under 0.002, as in a gap or a very light band, from about −2.53 to −0.18 eV.", "The remaining notes are on the crystal's structure and ground state.", "The magnetic order is undecided, since the lowest states are too close to rank with confidence.", "The electrons with a U may settle in several states, and this is the lowest that a search found in this cell.", "The crystal comes out as a metal with its U, which suits insulators: a U favours moments, and an order of charges or orbitals that would open a gap can be missed."]}, "run_times": {"this_property": ["r²SCAN+U single point with density of states (19 atoms, 6×6×6 k-mesh, 10×10×10 k-mesh for the density of states, spin-polarised): 1.7 min on 16 vCPUs (AMD EPYC)."]}}